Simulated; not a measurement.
{"formula": "Y2TeSeS", "space_group": "C2/m", "property": "relaxed structure and formation energy", "method": {"name": "r²SCAN+rVV10", "program": "dft"}, "notes": ["A learned potential took the relaxation's first steps, and DFT finished it. No distortion of lower symmetry was looked for, except any that an order of spins or orbitals brings, so the crystal may be unstable against one.", "The values with spin–orbit coupling rest on a further run, with no atom moved. All the others leave it out.", "The hull is built from a list of measured and predicted phases of these elements, in the same method. Most of those were relaxed by a learned potential and then loosely by DFT, which in a few left the potential's cell as it was.", "In our tests the cohesive energies of 22 transition metals missed by 0.4 eV per atom on average, and a compound carries its elements' errors in proportion.", "A label such as Y1 counts that element's sites, in the structure's order.", "Our list of phases has no other structure of this formula, so none was compared.", "The gap in r²SCAN+rVV10 is typically 20 to 30% too narrow, by our tests."], "values": {"formation_energy_eV_per_atom": -1.996, "energy_above_hull_meV_per_atom": 108, "cohesive_energy_eV_per_atom": 5.39, "band_gap_eV": 2.05, "gap_is_direct": false, "least_direct_gap_eV": 2.3, "density_g_per_cm3": 4.8, "volume_Å3_per_atom": 28.79, "magnetic_order": "none", "formation_energy_with_spin_orbit_eV_per_atom": -1.993, "band_gap_with_spin_orbit_eV": 2.03, "least_direct_gap_with_spin_orbit_eV": 2.24, "dimensions_of_bonding": 3, "is_polar": false, "nearest_neighbours_Å": {"Y–S": 2.73, "Y–Se": 2.74, "Y–Te": 3.11}, "neighbours": {"Y1": "2 Se at 2.74 Å, 1 S at 2.74 Å and 3 Te (2 at 3.11 and 1 at 3.41 Å)", "Y2": "3 S (1 at 2.73 and 2 at 2.76 Å), 2 Se at 2.86 and 2.87 Å and 2 Te at 3.32 Å", "Te": "5 Y (2 at 3.11, 2 at 3.32 and 1 at 3.41 Å)", "Se": "4 Y (2 at 2.74, 1 at 2.86 and 1 at 2.87 Å)", "S": "4 Y (1 at 2.73, 1 at 2.74 and 2 at 2.76 Å)"}, "lowest_mixture_of_other_formulas": [{"formula": "Y2Se2S", "space_group": "Cmcm", "share_of_atoms": 0.5, "formation_energy_eV_per_atom": -2.275, "structure_is_by_analogy": true}, {"formula": "Y2Te3", "space_group": "Fddd", "share_of_atoms": 0.333, "formation_energy_eV_per_atom": -1.685, "structure_is_from": "the Materials Project"}, {"formula": "Y2S3", "space_group": "Pnma", "share_of_atoms": 0.167, "formation_energy_eV_per_atom": -2.427, "structure_is_from": "the Materials Project"}], "energy_above_that_mixture_meV_per_atom": 108}, "structure": {"cell": {"a": 16.117, "b": 4.362, "c": 11.047, "beta": 132.15}, "sites": [["Y", "4i", 0.0977, 0, 0.3656], ["Y", "4i", 0.3254, 0, 0.9352], ["Te", "4i", 0.3113, 0, 0.3704], ["Se", "4i", 0.4349, 0, 0.8121], ["S", "4i", 0.1311, 0, 0.8759]], "relaxed_in": "r²SCAN+rVV10", "before_relaxation": {"source": "a calculated one from the Alexandria database", "space_group": "C2/m", "cell": {"a": 16.25, "b": 4.407, "c": 11.139, "beta": 132.22}, "sites": [["Y", "4i", 0.0986, 0, 0.3647], ["Y", "4i", 0.3251, 0, 0.936], ["Te", "4i", 0.309, 0, 0.371], ["Se", "4i", 0.435, 0, 0.813], ["S", "4i", 0.1311, 0, 0.8771]]}}, "notes_on_the_results": {"notes": ["Through its 3 Te, 2 Se and 1 S, Y1 shares edges with 9 Y, and corners with 3 Y (Y–S/Te–Y 144 to 171°). Through its 2 Te, 2 Se and 3 S, Y2 shares edges with 10 Y, and corners with 3 Y.", "The formation energy is relative to hcp Y (ferromagnetic in r²SCAN+rVV10, unlike the real metal; the moments lower that metal by about 40 meV per Y atom), trigonal Te, trigonal Se and orthorhombic S₈.", "The Y₂S₃ in the mixture lies 10 meV per atom below a measured form, which is in space group P2_1/m (COD 4030479).", "No moments survive from a start with parallel spins.", "The band gap is indirect, from the zone-boundary point k = (0, 0, 0.5) to the zone-boundary point k = (1, 0, 0). The least direct gap lies at a point near k = (0.42, 0, 0.3). Here k is in the reciprocal axes of the conventional cell."], "on_the_method": {"known_error": "On compounds with a large volume per atom in our tests, it missed measured formation enthalpies by 0.06 eV per atom and volumes by 1.7% on average. Its competing phases and elements may have used any of our builds. Put on one zero, their energies agreed within 0.13 meV per atom in nine of ten, but about one magnetic run in fifty ended in another state."}}, "run_times": {"relaxation_and_ground_state": ["The learned potential PET-MAD, first guess at the structure, which DFT may not use (10 atoms): 11 s on 4 vCPUs (AMD EPYC).", "r²SCAN+rVV10 single point, 2 runs (10 atoms): 8 s (24 k-points) and 14 s (40 k-points, spin-polarised) on 4 vCPUs (AMD EPYC).", "r²SCAN+rVV10 single point (10 atoms, 160 k-points): 8 s on 16 vCPUs (AMD EPYC).", "r²SCAN+rVV10 relaxation (10 atoms, 40 k-points, 7 steps): 10 s on 16 vCPUs (AMD EPYC).", "r²SCAN+rVV10 single point with band energies (10 atoms, 40 k-points, bands at 60 k-points): 8 s on 16 vCPUs (AMD EPYC).", "r²SCAN+rVV10 single point with band energies, 2 runs (10 atoms, 40 k-points): 7 s (bands at 10 k-points) and 14 s (bands at 25 k-points) on 4 vCPUs (AMD EPYC).", "r²SCAN+rVV10+SOC single point with band energies (10 atoms, 24 k-points, bands at 12 k-points): 9 s on 16 vCPUs (AMD EPYC).", "Together these used 13 vCPU-minutes."]}}